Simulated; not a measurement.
{"formula": "RbEuPO4", "space_group": "Pnma", "property": "Bader charges", "method": {"name": "r²SCAN, with Bader's analysis of the density", "program": "our DFT code", "known_error": "In our tests on over 100 crystals, our DFT code's and VASP's mean charges of an element differed by 0.01 e in the median, and by about 0.3 e at most, in perchlorates, where our DFT code's match a calculation with all the electrons."}, "notes": ["A Bader charge is not an oxidation state: in a salt it's usually smaller, and in an alloy it also counts how the atoms share the space.", "Our own script averages the atoms' charges, and gives any maximum of the density on a bond between two like atoms of a non-metal or metalloid to those atoms.", "The remaining notes are on the crystal's structure and ground state.", "r²SCAN can make the volume of a compound of divalent Eu 5% too small.", "r²SCAN puts europium's filled 4f states too high, so the real gap may be much wider than r²SCAN's.", "r²SCAN can choose the wrong magnetic order, or give one to a crystal that really has none."], "caution": "The crystal's structure or ground state is in some doubt; see the notes after the results.", "values": {"mean_charges_e": {"Rb": 0.85, "Eu": 1.66, "P": 3.84, "O": -1.59}, "mean_basin_volumes_Å3": {"Rb": 21.4, "Eu": 18.7, "P": 2.8, "O": 15.0}}, "structure": {"cell": {"a": 7.511, "b": 5.595, "c": 9.776}, "sites": [["Rb", "4c", 0.1483, 0.25, 0.0852], ["Eu", "4c", 0.0019, 0.25, 0.693], ["P", "4c", 0.2217, 0.25, 0.4151], ["O", "4c", 0.0168, 0.25, 0.4235], ["O", "4c", 0.2981, 0.25, 0.5628], ["O", "8d", 0.2161, 0.5226, 0.8383]], "relaxed_in": "r²SCAN", "starting_structure": "a calculated one from the Materials Project"}, "ground_state": {"method": "r²SCAN", "program": "our DFT code", "energy_above_hull_meV_per_atom": 0, "magnetic_order": "ferromagnetic", "kind_of_order_is_decided_in_this_method": false}, "notes_on_the_results": {"notes": ["The remaining notes are on the crystal's structure and ground state.", "The magnetic order is undecided, since the lowest states are too close to rank with confidence.", "The gap depends on the order: in r²SCAN and on the same k-points, another state, with opposed spins and no net moment, has a gap that is 0.18 eV wider."]}, "run_times": {"this_property": ["Our DFT code, r²SCAN single point with Bader charges (28 atoms, 96 k-points, spin-polarised): 55 s on 16 vCPUs (AMD EPYC)."]}}